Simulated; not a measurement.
{"formula": "La12Cu6O25", "space_group": "C2", "property": "electric field gradients and quadrupole couplings", "method": {"name": "r²SCAN", "program": "dft", "known_error": "In our tests on 74 crystals, none a known magnet or with a U, 83 quadrupole couplings lay typically 10% from the measured ones, but small ones can be far off, and in four salts with nearly degenerate d orbitals Fe's Mössbauer splittings were mostly 1.6 to 3 times too large."}, "notes": ["The gradients are for atoms at rest. Vzz is the tensor's principal value of largest size. A coupling is the size of eQVzz/h, for the isotope's tabulated quadrupole moment Q (Stone, IAEA, INDC(NDS)-0833, 2021). A site's number counts its element's sites in the structure's order.", "The gradients are those of the magnetic state, whose order, uneven filling of the orbitals or slight distortion can give a site a gradient or an asymmetry that the structure's symmetry forbids. Where it makes a site's atoms differ, the largest is given. An NQR line leaves out the hyperfine field of that order, which would split it.", "The remaining notes are on the crystal's structure and ground state.", "r²SCAN can choose the wrong magnetic order, or give one to a crystal that really has none."], "caution": "Some of these results are doubtful; see the notes after them.", "structure": {"cell": {"a": 12.121, "b": 12.961, "c": 7.688, "beta": 108.57}, "sites": [["La", "4c", 0.0033, 0, 0.2456], ["La", "4c", 0.0006, 0.7217, 0.749], ["La", "4c", 0.1605, 0.2214, 0.5827], ["La", "4c", 0.1615, 0.2249, 0.0783], ["La", "4c", 0.1629, 0.5051, 0.5845], ["La", "4c", 0.1654, 0.5087, 0.0892], ["Cu", "4c", 0.0004, 0.3679, 0.7494], ["Cu", "4c", 0.1684, 0.8625, 0.5836], ["Cu", "4c", 0.1686, 0.862, 0.0839], ["O", "2a", 0, 0.3689, 0], ["O", "2a", 0, 0.6205, 0], ["O", "2a", 0, 0.8539, 0], ["O", "2b", 0, 0.3518, 0.5], ["O", "2b", 0, 0.8658, 0.5], ["O", "4c", 0.0005, 0.1789, 0.7408], ["O", "4c", 0.0062, 0.5452, 0.3161], ["O", "4c", 0.1521, 0.0451, 0.0939], ["O", "4c", 0.1659, 0.8632, 0.8367], ["O", "4c", 0.1643, 0.3674, 0.3327], ["O", "4c", 0.1654, 0.3791, 0.8359], ["O", "4c", 0.1684, 0.8543, 0.3299], ["O", "4c", 0.1738, 0.6968, 0.5945], ["O", "4c", 0.1681, 0.0302, 0.572], ["O", "4c", 0.2264, 0.6793, 0.1119]], "relaxed_in": "r²SCAN", "starting_structure": "a calculated one from the Alexandria database"}, "values": {"sites": {"La1": {"Vzz_1e21_V_per_m2": -15.6, "asymmetry": 0.22, "isotope": "139La", "quadrupole_coupling_size_MHz": 77.9, "highest_NQR_line_MHz": 16.6}, "La2": {"Vzz_1e21_V_per_m2": 21.8, "asymmetry": 0.93, "isotope": "139La", "quadrupole_coupling_size_MHz": 108, "highest_NQR_line_MHz": 21.1}, "La3": {"Vzz_1e21_V_per_m2": -12.1, "asymmetry": 0.5, "isotope": "139La", "quadrupole_coupling_size_MHz": 60.2, "highest_NQR_line_MHz": 12.6}, "La4": {"Vzz_1e21_V_per_m2": -14.4, "asymmetry": 0.89, "isotope": "139La", "quadrupole_coupling_size_MHz": 71.7, "highest_NQR_line_MHz": 14.1}, "La5": {"Vzz_1e21_V_per_m2": -9.0, "asymmetry": 0.69, "isotope": "139La", "quadrupole_coupling_size_MHz": 44.9, "highest_NQR_line_MHz": 9.13}, "La6": {"Vzz_1e21_V_per_m2": -21.9, "asymmetry": 0.8, "isotope": "139La", "quadrupole_coupling_size_MHz": 109, "highest_NQR_line_MHz": 21.8}, "Cu1": {"Vzz_1e21_V_per_m2": -11.8, "asymmetry": 0.04, "Vzz_axis": "at 89° to its shortest bond (to O)", "isotope": "63Cu", "quadrupole_coupling_size_MHz": 63.0, "highest_NQR_line_MHz": 31.5}, "Cu2": {"Vzz_1e21_V_per_m2": 2.49, "asymmetry": 0.03, "Vzz_axis": "along b (towards a neighbouring O)", "isotope": "63Cu", "quadrupole_coupling_size_MHz": 13.2, "highest_NQR_line_MHz": 6.62}, "Cu3": {"Vzz_1e21_V_per_m2": -12.5, "asymmetry": 0.08, "Vzz_axis": "at 89° to its shortest bond (to O)", "isotope": "63Cu", "quadrupole_coupling_size_MHz": 66.3, "highest_NQR_line_MHz": 33.2}, "O1": {"Vzz_1e21_V_per_m2": 9.74, "asymmetry": 0.39, "isotope": "17O", "quadrupole_coupling_size_MHz": 6.03, "highest_NQR_line_MHz": 1.76}, "O2": {"Vzz_1e21_V_per_m2": -1.16, "asymmetry": 0.21, "isotope": "17O", "quadrupole_coupling_size_MHz": 0.717, "highest_NQR_line_MHz": 0.213}, "O3": {"Vzz_1e21_V_per_m2": 10.3, "asymmetry": 0.24, "isotope": "17O", "quadrupole_coupling_size_MHz": 6.35, "highest_NQR_line_MHz": 1.88}, "O4": {"Vzz_1e21_V_per_m2": 9.18, "asymmetry": 0.12, "isotope": "17O", "quadrupole_coupling_size_MHz": 5.68, "highest_NQR_line_MHz": 1.7}, "O5": {"Vzz_1e21_V_per_m2": 10.3, "asymmetry": 0.07, "isotope": "17O", "quadrupole_coupling_size_MHz": 6.39, "highest_NQR_line_MHz": 1.92}, "O6": {"Vzz_1e21_V_per_m2": -1.82, "asymmetry": 0.83, "isotope": "17O", "quadrupole_coupling_size_MHz": 1.13, "highest_NQR_line_MHz": 0.307}, "O7": {"Vzz_1e21_V_per_m2": -2.42, "asymmetry": 0.55, "isotope": "17O", "quadrupole_coupling_size_MHz": 1.5, "highest_NQR_line_MHz": 0.427}, "O8": {"Vzz_1e21_V_per_m2": -1.7, "asymmetry": 0.79, "isotope": "17O", "quadrupole_coupling_size_MHz": 1.05, "highest_NQR_line_MHz": 0.289}, "O9": {"Vzz_1e21_V_per_m2": 10.4, "asymmetry": 0.2, "isotope": "17O", "quadrupole_coupling_size_MHz": 6.41, "highest_NQR_line_MHz": 1.91}, "O10": {"Vzz_1e21_V_per_m2": 10.6, "asymmetry": 0.12, "isotope": "17O", "quadrupole_coupling_size_MHz": 6.53, "highest_NQR_line_MHz": 1.95}, "O11": {"Vzz_1e21_V_per_m2": 9.66, "asymmetry": 0.22, "isotope": "17O", "quadrupole_coupling_size_MHz": 5.98, "highest_NQR_line_MHz": 1.78}, "O12": {"Vzz_1e21_V_per_m2": 10.2, "asymmetry": 0.13, "isotope": "17O", "quadrupole_coupling_size_MHz": 6.33, "highest_NQR_line_MHz": 1.89}, "O13": {"Vzz_1e21_V_per_m2": 3.73, "asymmetry": 0.23, "isotope": "17O", "quadrupole_coupling_size_MHz": 2.31, "highest_NQR_line_MHz": 0.684}, "O14": {"Vzz_1e21_V_per_m2": 3.7, "asymmetry": 0.12, "isotope": "17O", "quadrupole_coupling_size_MHz": 2.29, "highest_NQR_line_MHz": 0.685}, "O15": {"Vzz_1e21_V_per_m2": -1.56, "asymmetry": 0.44, "isotope": "17O", "quadrupole_coupling_size_MHz": 0.964, "highest_NQR_line_MHz": 0.28}}}, "ground_state": {"method": "r²SCAN", "program": "dft", "energy_above_hull_meV_per_atom": 40, "magnetic_order": "antiferromagnetic"}, "notes_on_the_results": {"notes": ["By Löwdin's projections, Cu1's d orbitals hold 9.31 electrons, and dxy + dx²−y² − (dxz + dyz)/2 − dz² is −0.52, with z along the axis of Vzz; Cu2's d orbitals hold 9.16 electrons, and dxy + dx²−y² − (dxz + dyz)/2 − dz² is −0.08, with z along the axis of Vzz; Cu3's d orbitals hold 9.30 electrons, and dxy + dx²−y² − (dxz + dyz)/2 − dz² is −0.54, with z along the axis of Vzz. These counts move charge from anions to cations, so they compare only between sites with like neighbours, and to about 0.03 electron. A positive imbalance makes Vzz more positive, but uneven p orbitals, which aren't counted, often outweigh it.", "Where the asymmetry is near 1, Vzz's sign and axis say little.", "The remaining notes are on the crystal's structure and ground state.", "Against the structure on which the magnetic orders were first compared, the lowest one's relaxation strains the crystal by up to 1.2% and shifts atoms by up to 0.14 Å.", "Without a U, the gap in r²SCAN of a compound with moments on an open d shell can be several times too narrow."]}, "run_times": {"this_property": ["r²SCAN single point with electric field gradients (86 atoms, 80 k-points, spin-polarised): 47 min on 16 vCPUs (AMD EPYC).", "r²SCAN single point (86 atoms, 80 k-points, spin-polarised): 52 min on 16 vCPUs (AMD EPYC).", "Together these used 26 vCPU-hours."]}}